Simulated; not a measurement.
{"formula": "Ba2InGaSe5", "space_group": "Cmc2_1", "property": "spin–orbit splittings at the band edges", "method": {"name": "r²SCAN with spin–orbit coupling", "program": "dft", "known_error": "In our tests on 11 semiconductors with no atom heavier than tellurium, r²SCAN's split-off energies were typically 5% under the measured ones (in Carrier and Wei, arXiv:cond-mat/0403409), while its gaps are usually too narrow, and its spin splittings have had only one test against measurement (Sakano et al., arXiv:1205.3005)."}, "notes": ["The bands, and so the gap, were made self-consistent with spin–orbit coupling, with no atom moved.", "Coordinates of k are in the reciprocal axes of the conventional cell.", "The remaining notes are on the crystal's structure and ground state.", "The gap in r²SCAN+rVV10 is typically 20 to 30% too narrow, by our tests."], "caution": "Some of these results are doubtful; see the notes after them.", "structure": {"cell": {"a": 4.103, "b": 19.415, "c": 12.878}, "sites": [["Ba", "4a", 0, 0.1162, 0], ["Ba", "4a", 0, 0.1232, 0.3791], ["In", "4a", 0, 0.2212, 0.6605], ["Ga", "4a", 0, 0.4377, 0.2424], ["Se", "4a", 0, 0.0463, 0.6372], ["Se", "4a", 0, 0.286, 0.0206], ["Se", "4a", 0, 0.3163, 0.3013], ["Se", "4a", 0, 0.3539, 0.6884], ["Se", "4a", 0, 0.4965, 0.4033]], "relaxed_in": "r²SCAN+rVV10", "starting_structure": "a calculated one from the Alexandria database"}, "values": {"r²SCAN_gap_without_the_coupling_eV": 1.48, "r²SCAN_gap_with_the_coupling_eV": 1.38, "valence_top_at": "Γ", "conduction_bottom_at": "zone-boundary point k = (0, 1, 0)", "valence_spin_splitting_meV": 0, "valence_spin_splitting_coefficient_α_eV_Å": 0.12, "conduction_spin_splitting_meV": 0, "conduction_spin_splitting_coefficient_α_eV_Å": 0.18}, "ground_state": {"method": "r²SCAN+rVV10", "program": "dft", "energy_above_hull_meV_per_atom": 30, "magnetic_order": "none"}, "notes_on_the_results": {"notes": ["Without the coupling, the valence edge at Γ has three levels within 120 meV. With it, the second pair of levels there lies 59 meV lower than the first, and the third 347 meV lower. The closest fit to one threefold level has a split-off energy of 306 meV. That doesn't count as a value, since without the coupling another level lies only 191 meV beyond them, and may be among those pairs.", "Without the coupling, the conduction edge isn't a threefold level that lies clear of the other bands, so it gets no split-off energy.", "Spins at the valence edge: the band's two branches lie within 1 meV of each other. Near Γ they part by 2αk, with a linear coefficient α of 0.12 eV Å along [1 0 0] and next to nothing across it. The spins keep mostly to one axis, along [0 1 0]. Their component along it makes up 98% of their squared length, with each direction of k weighted by its splitting squared. But the spin–orbit field that splits the branches keeps less to one axis than the spins do, since they follow it more fully along some axes than along others. The field's share, which is the largest α² over the sum of α² along α's three principal axes, is 93%, and counts as the overall share. Rashba's pattern makes up 65% of the spins' squared length, with the same weights.", "Spins at the conduction edge: the band's two branches lie within 1 meV of each other. Near the zone-boundary point k = (0, 1, 0) they part by 2αk, with a linear coefficient α of 0.18 eV Å along [1 0 0] and next to nothing across it. The spins keep mostly to one axis, along [0 1 0]. Their component along it makes up 96% of their squared length, with each direction of k weighted by its splitting squared. Rashba's pattern makes up 70% of the spins' squared length, with the same weights."]}, "run_times": {"this_property": ["r²SCAN single point, 2 runs (18 atoms): 19 s (20 k-points) and 40 s (80 k-points) on 4 vCPUs (AMD EPYC).", "r²SCAN single point with band energies (18 atoms, 20 k-points, bands at 48 k-points): 26 s on 16 vCPUs (AMD EPYC).", "r²SCAN single point with band energies (18 atoms, 20 k-points, bands at 8 k-points): 25 s on 4 vCPUs (AMD EPYC).", "r²SCAN+SOC single point with band energies (18 atoms, 20 k-points, with a search for the band edges over many further k-points): 2.0 min on 16 vCPUs (AMD EPYC).", "Together these used 45 vCPU-minutes."]}}